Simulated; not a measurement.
{"formula": "Mg4SiS6", "space_group": "Cc", "property": "piezoelectric response", "method": {"name": "r²SCAN, from the Berry phases and stresses of strained cells, the Born charges and the vibrations at Γ, at 0 K", "program": "dft", "known_error": "In our tests of r²SCAN on three crystals like wurtzite, d₃₃ was 2 to 20% from the measured one, and a soft crystal's coefficients, or those whose electrons' and atoms' parts largely cancel, can be much further off."}, "notes": ["The coefficients are the independent ones of one domain, in Voigt's notation, with x along a and y in the plane of a and b. e is for a held strain, and d for a free crystal. Both change sign in the inverted crystal.", "The remaining notes are on the crystal's structure and ground state.", "The gap in r²SCAN is typically 20 to 30% too narrow, by our tests."], "structure": {"cell": {"a": 12.115, "b": 6.878, "c": 12.183, "beta": 110.7}, "sites": [["Mg", "4a", 0, 0.0857, 0], ["Mg", "4a", 0.1338, 0.3139, 0.3487], ["Mg", "4a", 0.3211, 0.385, 0.6918], ["Mg", "4a", 0.3477, 0.1105, 0.0028], ["Si", "4a", 0.0698, 0.2233, 0.7528], ["S", "4a", 0.1182, 0.472, 0.6771], ["S", "4a", 0.1373, 0.032, 0.206], ["S", "4a", 0.1434, 0.2693, 0.9368], ["S", "4a", 0.3236, 0.2433, 0.5073], ["S", "4a", 0.3843, 0.2693, 0.1959], ["S", "4a", 0.4514, 0.277, 0.8871]], "relaxed_in": "r²SCAN", "starting_structure": "a calculated one from the Alexandria database"}, "values": {"largest_longitudinal_e_C_per_m2": 0.45, "largest_longitudinal_d_pC_per_N": 10.8, "largest_shear_d_pC_per_N": 20.3, "size_of_hydrostatic_d_pC_per_N": 3.3, "largest_longitudinal_g_mV_m_per_N": 113, "largest_thickness_coupling_k2_percent": 3.3, "largest_shear_thickness_coupling_k2_percent": 7.1, "largest_clamped_film_e31f_C_per_m2": 0.51, "largest_harvesting_figure_GPa": 2.6, "e_C_per_m2": {"e11": -0.29, "e12": 0.13, "e13": -0.02, "e15": -0.17, "e24": -0.38, "e26": 0.23, "e31": -0.32, "e32": -0.24, "e33": 0.21, "e35": 0.03}, "d_pC_per_N": {"d11": -7.6, "d12": 6.9, "d13": -0.4, "d15": -8.9, "d24": -17.2, "d26": 10.8, "d31": -4.4, "d32": -4.9, "d33": 6.2, "d35": 0.6}, "elastic_constants_GPa": {"C11": 70.6, "C12": 31.8, "C13": 23.6, "C22": 56.2, "C23": 28.4, "C33": 74.1, "C44": 22.7, "C55": 22.2, "C66": 22.5, "C15": -3.4, "C25": 0.2, "C35": 0.7, "C46": 0.8}}, "ground_state": {"method": "r²SCAN", "program": "dft", "energy_above_hull_meV_per_atom": 44, "magnetic_order": "none"}, "notes_on_the_results": {"notes": ["The longitudinal e is largest in size along (x, y, z) = (−0.37, 0.81, 0.46), at −0.45 C/m². Of that, +0.21 comes from the electrons with the atoms held, and −0.66 from the atoms' shifts.", "A plate's most nearly longitudinal thickness vibration has a coupling k² of up to 3.3%, with the plate's normal along (x, y, z) = (0.92, 0.00, 0.38). Along it, the static permittivity with the cell held is 9.5, and the stiffness against stretching is 66 GPa. A shear thickness vibration's k² is up to 7.1%, with the normal along (x, y, z) = (0.11, 0.99, 0.11). Its motion is along (x, y, z) = (−0.34, −0.11, 0.93), with an e of 0.42 C/m² in size and a stiffness at zero field of 22.1 GPa. The static permittivity along that normal is 11.6.", "In a film that its substrate holds in the plane, the transverse coefficient e₃₁,f, which is the charge on its faces for a stretch in the plane, is up to 0.51 C/m² in size, with the film's normal along (x, y, z) = (−0.17, 0.86, 0.48). With that normal, e₃₁,f is +0.51 C/m² for a stretch along (x, y, z) = (−0.18, −0.51, 0.84), against +0.13 for one across that. Of the +0.51, −0.20 comes from the electrons with the atoms held, and +0.71 from the atoms' shifts. The harvesting figure e₃₁,f²/ε is up to 2.6 GPa, with the normal along (x, y, z) = (−0.19, 0.85, 0.49), where e₃₁,f is 0.50 C/m² in size and the film's relative permittivity is 11.1.", "In size, the largest longitudinal d is 10.8 pC/N, along (x, y, z) = (−0.39, 0.82, 0.42). The largest voltage coefficient g of a plate with electrodes on its faces, which is d over the free crystal's permittivity, both along its normal, is 113 mV m/N, along (x, y, z) = (0.94, 0.00, 0.33). The largest shear coefficient of any cut is 20.3 pC/N in size, with the field along b, and the shear in a plane that contains the field. The hydrostatic coefficient, which is the polarisation that an equal pressure on all sides gives, is 3.3 pC/N in size."]}, "run_times": {"this_property": ["r²SCAN DFPT Γ-point phonons, permittivity and Born charges with their ground state (22 atoms, 24 k-points, further k-points of its own for the field's response): 3.6 min on 4 vCPUs (AMD EPYC 9R45).", "r²SCAN single point with Berry-phase polarisation, 9 runs (22 atoms, 4×4×4 k-mesh): 12 to 25 s each on 16 vCPUs (Intel Xeon), summing to 2.7 min.", "Together these used 57 vCPU-minutes."]}}